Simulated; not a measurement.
{"formula": "SrCdAsH", "space_group": "P6_3mc", "property": "lattice thermal conductivity", "of": {"temperature_K": 300}, "method": {"name": "the phonons' Boltzmann equation with three-phonon, four-phonon and isotope scattering, and wave-like tunnelling between branches, on forces from r²SCAN", "program": "The DFT code, phono3py 4.13 and FourPhonon 1.3, with our own scripts for the force constants", "known_error": "In our test of r²SCAN near 300 K on 44 crystals that are bonded in three dimensions, it lay typically 13% above single crystals' measured values and 50% above polycrystals', and one in ten was off by a factor of 2. None of those was a metal or a magnet, or held hydrogen."}, "notes": ["The crystal is taken as perfectly ordered, and any mixing of its elements on one kind of site, as in a solid solution, would usually lower the conductivity, and greatly if their masses differ widely.", "The conductivity is a mean over directions, for the perfect lattice as it is at 0 K, whether or not that survives to this temperature.", "The force constants were fitted to the forces in 108 randomly displaced supercells, with Born charges found by perturbation theory with r²SCAN.", "The strongest bonds set the cubic forces' share, which says little of a loosely held atom.", "The carriers' medians are weighted by the heat that each mode carries, and that of the free path needn't be the product of the other two. These medians follow whichever modes still carry the heat, so more scattering can raise them.", "Branches are counted from the lowest at each wavevector.", "The phonons' mesh has 1,575 wavevectors, and a listed mode's share of the heat is that of all its equivalent wavevectors together. The modes nearest Γ also stand for the longer waves that the mesh misses, so their shares, and those of the lowest frequencies, depend on the mesh.", "Tunnelling between branches is in the conductivity, and is left out of the shares of the heat and of the medians.", "Hydrogen's zero-point motion is large, and its effect on the force constants is left out. In our test, r²SCAN gave LiH 1.5 times its measured conductivity, and NaH 3 times a pressed pellet's.", "Wavevectors q are in the reciprocal axes of the conventional cell.", "The remaining notes are on the crystal's structure and ground state.", "The gap in r²SCAN is typically 20 to 30% too narrow, by our tests."], "caution": "Some of these results are doubtful; see the notes after them.", "structure": {"cell": {"a": 4.447, "c": 10.368}, "sites": [["Sr", "2b", "1/3", "2/3", 0], ["Cd", "2a", 0, 0, 0.2443], ["As", "2b", "1/3", "2/3", 0.321], ["H", "2a", 0, 0, 0.0629]], "relaxed_in": "r²SCAN", "starting_structure": "a calculated one from the Alexandria database"}, "values": {"conductivity_W_per_m_K": 3.1, "conductivity_by_axis_W_per_m_K": {"a": 3.5, "b": 3.5, "c": 2.3}, "isotopically_pure_conductivity_W_per_m_K": 3.2, "conductivity_in_100_nm_grains_W_per_m_K": 2.1, "conductivity_by_axis_within_one_100_nm_grain_W_per_m_K": {"a": 2.4, "b": 2.4, "c": 1.6}, "frequency_below_which_heat_is_carried_in_100_nm_grains_cm-1": {"50%": 59, "90%": 111}, "percent_of_heat_by_the_lowest_three_branches_in_100_nm_grains": 55, "lattice_thermal_diffusivity_mm2_per_s": 2.1, "isochoric_heat_capacity_MJ_per_m3_K": 1.52, "heat_carriers": {"median_free_path_nm": 31, "median_speed_km_per_s": 2.3, "median_lifetime_ps": 12, "percent_of_heat_capacity_that_carries_half_the_heat": 1.2}, "frequency_below_which_heat_is_carried_cm-1": {"50%": 49, "90%": 107}, "percent_of_heat_by_frequency_cm-1": {"0 to 20": 14, "20 to 40": 25, "40 to 60": 25, "60 to 80": 19, "80 to 100": 4, "100 to 120": 9, "over 120": 4}, "percent_of_heat_by_branch": {"1": 20, "2": 21, "3": 25, "4": 6, "5": 10, "6": 4, "7 to 24": 14}, "modes_that_carry_the_most_heat": [{"branch": 3, "at": "q = (1/15, 0, 0)", "equivalent_wavevectors": 6, "frequency_cm-1": 25, "speed_km_per_s": 4.2, "lifetime_ps": 76, "percent_of_heat": 7.6}, {"branch": 2, "at": "q = (1/15, 0, 0)", "equivalent_wavevectors": 6, "frequency_cm-1": 15, "speed_km_per_s": 2.5, "lifetime_ps": 100, "percent_of_heat": 3.5}, {"branch": 2, "at": "q = (1/15, 0, 1/7)", "equivalent_wavevectors": 12, "frequency_cm-1": 19, "speed_km_per_s": 2.5, "lifetime_ps": 63, "percent_of_heat": 3.4}, {"branch": 3, "at": "q = (1/15, 0, 1/7)", "equivalent_wavevectors": 12, "frequency_cm-1": 31, "speed_km_per_s": 4.1, "lifetime_ps": 20, "percent_of_heat": 2.9}, {"branch": 1, "at": "q = (1/15, 0, 1/7)", "equivalent_wavevectors": 12, "frequency_cm-1": 17, "speed_km_per_s": 2.3, "lifetime_ps": 51, "percent_of_heat": 2.4}, {"branch": 3, "at": "q = (1/15, 1/15, 1/7)", "equivalent_wavevectors": 12, "frequency_cm-1": 46, "speed_km_per_s": 3.9, "lifetime_ps": 19, "percent_of_heat": 2.1}, {"branch": 1, "at": "q = (1/15, 0, 0)", "equivalent_wavevectors": 6, "frequency_cm-1": 15, "speed_km_per_s": 2.6, "lifetime_ps": 51, "percent_of_heat": 1.9}, {"branch": 3, "at": "q = (1/15, 0, 2/7)", "equivalent_wavevectors": 12, "frequency_cm-1": 42, "speed_km_per_s": 3.7, "lifetime_ps": 19, "percent_of_heat": 1.8}], "heat_capacity_weighted_anharmonic_linewidth_percent_of_frequency": 1.7, "cubic_forces_at_classical_thermal_displacements_percent_of_harmonic": 23, "four_phonon_percent_of_heat_carrying_phonons_scattering": 7, "tunnelling_percent_of_conductivity": 2}, "ground_state": {"method": "r²SCAN", "program": "dft", "energy_above_hull_meV_per_atom": 0, "magnetic_order": "none"}, "notes_on_the_results": {"notes": ["The conductivity would be 12% higher without four-phonon scattering, and 1% lower in the relaxation-time approximation.", "Our own correction for the longest sound waves, which phono3py's mesh samples poorly, gives 11% of the conductivity.", "The grains' walls are taken to scatter every phonon. The conductivity in grains includes 0.08 W/(m K) of tunnelling, which was calculated again with the walls' scattering added to the modes' widths. The values by axis within one grain include tunnelling.", "By the fitted force constants, the lowest optical mode at Γ is 58 cm⁻¹, moving the atoms mostly perpendicular to c, with 59% of its kinetic energy on Cd, 29% on As and 12% on Sr; and the lowest mode of the waves that double the cell, at A, is 39 cm⁻¹, moving the atoms mostly perpendicular to c, with 46% of its kinetic energy on Cd, 27% on As and 26% on Sr. Under 40 cm⁻¹ the fit can be off by tens of cm⁻¹, and can hide a weak instability. A mode can be low because its atoms are heavy, so these shares needn't show which atom is held most loosely.", "A separate calculation of its harmonic spectrum, by frozen waves, found no imaginary mode at its own wavevectors."]}, "run_times": {"this_property": ["Drawing of randomly displaced supercells: 1 s on 4 vCPUs (Intel Xeon).", "r²SCAN single point, 64 runs: from 6 s (40 atoms, 8 k-points) to 30 s (32 atoms, 16 k-points) on 16 vCPUs, summing to 12 min.", "r²SCAN single point, 48 runs: from 28 s (24 atoms, 16 k-points) to 75 s (32 atoms, 12 k-points) on 4 vCPUs (Intel Xeon), summing to 35 min.", "r²SCAN DFPT permittivity and Born charges with their ground state (8 atoms, 108 k-points, 256-point k-mesh for the density and further k-points of its own for the field's response): 3.1 min on 4 vCPUs (Intel Xeon).", "phono3py and FourPhonon, phonon Boltzmann transport with three-phonon scattering and randomly sampled four-phonon processes, after a fit of force constants to given forces (8 atoms, 1,575 three-phonon q-points): 2.1 min on 16 vCPUs (Intel Xeon).", "Together these used 6.2 vCPU-hours."]}}